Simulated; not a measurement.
{"formula": "Cu3OF5", "space_group": "P-1", "property": "magnetic moments under pressure", "method": {"name": "r²SCAN, from cells of slightly less and more volume with the shape and atoms relaxed, at 0 K", "program": "dft", "known_error": "In our tests of r²SCAN on three strongly magnetic metals, the net moment's fall with pressure was within 12% of the measured one in two of them, but three times too small in YFe₂, and in 29 crystals whose d ln m/d ln V was 1 or more, another meta-GGA found no magnetic order in half, and typically differed by a factor of two in the rest."}, "notes": ["The remaining notes are on the crystal's structure and ground state.", "Without a U, r²SCAN can turn an insulating oxide or halide with moments into a metal.", "r²SCAN can give a metal moments that are too large, or that the real one lacks, and can choose the wrong order."], "caution": "The crystal's structure or ground state is in some doubt; see the notes after the results.", "values": {"log_moment_slope_with_log_volume": 0.15, "hydrostatic_bulk_modulus_GPa": 79.9}, "structure": {"cell": {"a": 4.723, "b": 5.601, "c": 7.482, "alpha": 87.26, "beta": 91.62, "gamma": 93.14}, "sites": [["Cu", "1a", 0, 0, 0], ["Cu", "1e", 0.5, 0.5, 0], ["Cu", "2i", 0.0147, 0.3643, 0.6781], ["Cu", "2i", 0.4824, 0.8325, 0.6666], ["O", "2i", 0.3339, 0.5436, 0.771], ["F", "2i", 0.1885, 0.646, 0.1026], ["F", "2i", 0.1703, 0.0625, 0.7677], ["F", "2i", 0.1711, 0.3615, 0.4375], ["F", "2i", 0.3138, 0.8603, 0.4267], ["F", "2i", 0.3177, 0.1463, 0.1066]], "relaxed_in": "r²SCAN", "starting_structure": "a calculated one from the Materials Project"}, "ground_state": {"method": "r²SCAN", "program": "dft", "energy_above_hull_meV_per_atom": 79, "magnetic_order": "ferrimagnetic", "kind_of_order_is_decided_in_this_method": false}, "notes_on_the_results": {"notes": ["With 2% less and more volume (steps of 0.02 in ln V), and the shape and atoms relaxed, in the same magnetic order, the pressure changes by +1.74 and −1.46 GPa, which is a bulk modulus of 79.9 GPa. Each 1% of volume changes a by 0.33%, b by 0.51% and c by 0.20%, and the angles too.", "The integral of the spin density's size, which is 0.38 μB per atom, changes by −0.31% when squeezed and by +0.30% when stretched, so d ln m/d ln V is 0.15. The net moment doesn't change.", "The remaining notes are on the crystal's structure and ground state.", "Another structure of this formula, one from the Materials Project in space group P-1 too but with its atoms arranged differently, lies 8 meV per atom below the crystal.", "The magnetic order is undecided, since the lowest states are too close to rank with confidence."]}, "run_times": {"this_property": ["r²SCAN relaxation in a fixed cell, 11 runs (18 atoms, 480 k-points, spin-polarised): from 70 s (2 steps) to 3.6 min (6 steps) on 16 vCPUs, summing to 28 min."]}}